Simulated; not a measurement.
{"series": "Capture at the (0/-1) level of defects on a site of C in 4H-SiC", "what_changes": "the atom that is put in", "about": "These values are gathered from the members' own records, and the series may have further members that aren't given here. A pair of members is compared in the methods that have both. The methods disagree on it if two put it in opposite orders, each by more than any stated margin, and it's otherwise too close to tell if one is within that margin. Signs are counted likewise. A percentage is null where the mean size is within the margin. Agreement between methods doesn't show that they're right.", "quantities": [{"quantity": "the level above the valence band, in eV", "methods_and_checks": ["DFT, in supercells of 120 to 224 sites, with the screened hybrid HSE06, r²SCAN with 1/ε∞ of exact exchange (DD-r²SCAN), the middle-range hybrid HISS and plain r²SCAN. Each has its own band edges and its own curves, along the line between the two charges' minima. A small v is a vacancy. HSE06's levels passed their lab check, missing 55 measured ones, mostly in Si, Ge and GaN, by 0.13 eV on average (10% of the gap), while HISS's and r²SCAN's failed it. HSE06's differences within a host missed by 0.14 eV, nearly their own mean size, its only three in oxides were about 0.4 eV too shallow, and no gate oxide or silicon nitride was checked."], "members": [{"member": "v_C", "note": "It lies on the quasi-cubic site of C. -1 is never the stable charge. Its own record has further notes.", "HSE06": 2.76, "DD-r²SCAN": 2.83, "HISS": 3.14, "r²SCAN": 2.27}, {"member": "Be_C", "note": "It lies on the quasi-cubic site of C. Its own record has further notes."}, {"member": "B_C", "note": "It lies on the quasi-cubic site of C.", "HSE06": 0.6, "DD-r²SCAN": 0.75, "HISS": 0.82, "r²SCAN": 0.35}, {"member": "Al_C", "note": "It lies on the hexagonal site of C. Its own record has further notes. The search for starts, in HSE06 or r²SCAN, met a state well under its own lowest Al_C(0), at this charge or another, in which the host had rearranged further or another defect had formed. That state wasn't taken as a start. The search for starts, in HSE06 or r²SCAN, met a state well under its own lowest Al_C(-1), at this charge or another, in which the host had rearranged further or another defect had formed. That state wasn't taken as a start.", "DD-r²SCAN": 2.01, "r²SCAN": 1.53}, {"member": "Cl_C", "note": "It lies on the hexagonal site of C.", "HSE06": 2.81, "DD-r²SCAN": 2.99, "HISS": 3.21, "r²SCAN": 2.41}]}, {"quantity": "the mean of the two charges' relaxation energies, in eV", "methods_and_checks": ["DFT, in supercells of 120 to 224 sites, with the screened hybrid HSE06, r²SCAN with 1/ε∞ of exact exchange (DD-r²SCAN), the middle-range hybrid HISS and plain r²SCAN. Each has its own band edges and its own curves, along the line between the two charges' minima. A small v is a vacancy. These missed their lab check: 20 in HSE06, mostly in GaN, were too large by 0.17 eV on average (53% of their mean), as an offset and not a factor, though changes within a host were good to 28%."], "members": [{"member": "v_C", "note": "It lies on the quasi-cubic site of C. -1 is never the stable charge. Its own record has further notes.", "DD-r²SCAN": 0.67, "HISS": 0.68}, {"member": "Be_C", "note": "It lies on the quasi-cubic site of C. Its own record has further notes.", "DD-r²SCAN": 0.45, "HISS": 0.48, "r²SCAN": 0.41}, {"member": "B_C", "note": "It lies on the quasi-cubic site of C. r²SCAN's rests on an extended curve.", "HSE06": 0.38, "DD-r²SCAN": 0.39, "HISS": 0.49, "r²SCAN": 0.29}, {"member": "Al_C", "note": "It lies on the hexagonal site of C. Its own record has further notes.", "HSE06": 0.36, "DD-r²SCAN": 0.37, "HISS": 0.41, "r²SCAN": 0.33}, {"member": "Cl_C", "note": "It lies on the hexagonal site of C.", "HSE06": 0.5, "DD-r²SCAN": 0.54, "HISS": 0.58, "r²SCAN": 0.46}]}, {"quantity": "the classical barrier to capturing an electron, in eV, where the level is in the gap and the curves give one under 2.5", "methods_and_checks": ["DFT, in supercells of 120 to 224 sites, with the screened hybrid HSE06, r²SCAN with 1/ε∞ of exact exchange (DD-r²SCAN), the middle-range hybrid HISS and plain r²SCAN. Each has its own band edges and its own curves, along the line between the two charges' minima. A small v is a vacancy. These missed their lab check: half of 16 in HSE06 were 0.12 to 2.3 eV where the measured activation energy is under 0.09, so a high one doesn't show that the real capture is slow."], "members": [{"member": "v_C", "note": "It lies on the quasi-cubic site of C. -1 is never the stable charge. Its own record has further notes. HSE06's, DD-r²SCAN's, HISS's and r²SCAN's rest on an extended curve.", "HSE06": 0.02, "DD-r²SCAN": 0.0, "HISS": 0.0, "r²SCAN": 0.03}, {"member": "Be_C", "note": "It lies on the quasi-cubic site of C. Its own record has further notes. HSE06's, DD-r²SCAN's, HISS's and r²SCAN's rest on an extended curve."}, {"member": "B_C", "note": "It lies on the quasi-cubic site of C."}, {"member": "Al_C", "note": "It lies on the hexagonal site of C. Its own record has further notes."}, {"member": "Cl_C", "note": "It lies on the hexagonal site of C.", "HSE06": 0.01, "DD-r²SCAN": 0.0, "HISS": 0.0, "r²SCAN": 0.04}]}, {"quantity": "the classical barrier to capturing a hole, in eV, where the level is in the gap and the curves give one under 2.5", "methods_and_checks": ["DFT, in supercells of 120 to 224 sites, with the screened hybrid HSE06, r²SCAN with 1/ε∞ of exact exchange (DD-r²SCAN), the middle-range hybrid HISS and plain r²SCAN. Each has its own band edges and its own curves, along the line between the two charges' minima. A small v is a vacancy. These missed their lab check: half of 16 in HSE06 were 0.12 to 2.3 eV where the measured activation energy is under 0.09, so a high one doesn't show that the real capture is slow."], "members": [{"member": "v_C", "note": "It lies on the quasi-cubic site of C. -1 is never the stable charge. Its own record has further notes. HSE06's rests on an extended curve."}, {"member": "Be_C", "note": "It lies on the quasi-cubic site of C. Its own record has further notes. HSE06's, DD-r²SCAN's, HISS's and r²SCAN's rest on an extended curve."}, {"member": "B_C", "note": "It lies on the quasi-cubic site of C. HSE06's, DD-r²SCAN's, HISS's and r²SCAN's rest on an extended curve.", "HSE06": 0.08, "r²SCAN": 0.01}, {"member": "Al_C", "note": "It lies on the hexagonal site of C. Its own record has further notes. HSE06's, DD-r²SCAN's, HISS's and r²SCAN's rest on an extended curve."}, {"member": "Cl_C", "note": "It lies on the hexagonal site of C. HSE06's is over 2.5. r²SCAN's rests on an extended curve."}]}]}